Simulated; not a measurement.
{"formula": "TiCuB", "space_group": "Cmcm", "property": "surface energy and work function", "of": {"face": "(0 1 0)", "terminations": ["Cu, with Cu at 1.20 Å beneath it as cut", "Ti, with B at 0.77 Å beneath it as cut"]}, "method": {"name": "r²SCAN on a slab", "program": "dft", "known_error": "In our r²SCAN tests, work functions were 0.2 eV too low on average and up to 0.7 (37 faces of 16 crystals), and five elements' mean surface energies within 21% of measurement; compounds' are untested."}, "notes": ["The surface stress is rough: in our test on one face of a metal, it went from 0.8 to 1.9 N/m with the mesh and the thickness.", "The cut breaks 51.1 Ti–Cu (2.67 to 2.69 Å) and 10.2 Cu–B (2.26 Å) bonds per nm², for the two new faces together.", "The slab's two sides differ, so its energy and stress are their means, and any pair of numbers is in the order of the terminations.", "The slab is bare and stoichiometric. A learned potential (PET-OMat) chose its cut and starting positions, from which r²SCAN relaxed it, with its middle held. A reconstruction may have been missed, and no other thickness was tried."], "structure": {"cell": {"a": 3.252, "b": 13.243, "c": 3.007}, "sites": [["Ti", "4c", 0, 0.0922, 0.25], ["Cu", "4c", 0, 0.2952, 0.25], ["B", "4c", 0, 0.466, 0.25]], "relaxed_in": "r²SCAN", "starting_structure": "a calculated one from the Alexandria database", "slab": {"atoms": 12, "thickness_A": 13.2, "surface_cell": {"a": 3.01, "b": 3.25, "gamma": 90.0}}}, "values": {"mean_surface_energy_J_per_m2": 2.2, "work_function_eV": [3.83, 3.38], "mean_tensile_surface_stress_averaged_over_directions_N_per_m": 1.5, "outer_atoms_move_out_from_slab_middle_A": [{"Cu": -0.12}, {"Ti": -0.06}]}, "ground_state": {"method": "r²SCAN", "program": "dft", "energy_above_hull_meV_per_atom": 0, "magnetic_order": "none"}, "run_times": {"this_property": ["The learned potential PET-OMat, first guess at the structure, which DFT may not use (6 atoms): 9 s on 4 vCPUs (AMD EPYC).", "The learned potential PET-OMat, screening and relaxations of candidate slabs, 3 runs (at most 112 atoms): from 38 s (1 face) to 3.4 min (14 faces) on 16 vCPUs (AMD EPYC), summing to 4.8 min.", "r²SCAN relaxation in a fixed cell, 4 runs (cell with vacuum): from 26 s (12 atoms, 144 k-points, 5 steps) to 4.7 min (60 atoms, 36 k-points, 6 steps) on 16 vCPUs (Intel Xeon), summing to 8.3 min.", "r²SCAN single point, 3 runs: from 71 s (6 atoms, 3,024 k-points) to 97 s (12 atoms, 306 k-points, cell with vacuum) on 4 vCPUs (Intel Xeon), summing to 4.0 min.", "r²SCAN single point, 5 runs: from 24 s (42 atoms, 90 k-points, cell with vacuum) to 4.0 min (60 atoms, 72 k-points, cell with vacuum) on 16 vCPUs, summing to 6.1 min.", "Together these used 5.4 vCPU-hours.", "These runs were for 4 cuts of its faces together."]}}